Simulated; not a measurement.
{"formula": "Ru2HfIn", "space_group": "Fm-3m", "property": "Mössbauer parameters", "of": {"nucleus": "99Ru"}, "method": {"name": "r²SCAN", "program": "dft", "known_error": "In our tests its isomer shifts missed 11 measured ones by 0.06 mm/s on average, of a range of 1.9."}, "notes": ["The parameters are for atoms at rest. Velocities are for the γ ray of 89.4 keV.", "The isomer shift is against Ru metal, from the density at the nucleus by a straight line that is fitted to the measured shifts of 11 sites. Four of those are complex ions, which we calculated in salts of our own choice.", "The values leave out spin–orbit coupling."], "values": {"sites": {"Ru": {"isomer_shift_mm_per_s": -0.47, "quadrupole_coupling_mm_per_s": 0}}}, "structure": {"cell": {"a": 6.423}, "sites": [["Ru", "8c", 0.25, 0.25, 0.25], ["Hf", "4a", 0, 0, 0], ["In", "4b", 0.5, 0.5, 0.5]], "relaxed_in": "r²SCAN", "starting_structure": "a calculated one from the Alexandria database"}, "ground_state": {"method": "r²SCAN", "program": "dft", "energy_above_hull_meV_per_atom": 42, "magnetic_order": "none"}, "notes_on_the_results": {"notes": ["By Löwdin's projections, Ru's d orbitals hold 7.51 electrons. These counts move charge from anions to cations, so they compare only between sites with like neighbours, and to about 0.03 electron."]}, "run_times": {"this_property": ["r²SCAN single point with electric field gradients, 2 runs (4 atoms): 15 s (18×18×18 k-mesh) and 29 s (25×25×25 k-mesh) on 4 vCPUs (AMD EPYC).", "r²SCAN single point (4 atoms, 15×15×15 k-mesh): 10 s on 4 vCPUs (AMD EPYC).", "Together these used 3.6 vCPU-minutes."]}}